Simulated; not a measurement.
{"material": "amorphous Al₆₃Li₂₇B₁₀ oxide", "family": "silicate glasses and oxynitrides", "design": {"base": "Al", "second": "B", "second_percent": 10, "third": "Li", "third_percent": 27, "fourth": null, "fourth_percent": 0, "nitrogen": 0}, "nominal_atomic_percent": {"Al": 28.25, "B": 4.48, "Li": 12.11, "O": 55.16}, "method": "One cell of this glass, which learned potentials quenched from the melt and DFT then relaxed. One cell's values scatter about the glass's. Springs kept the hot anions from pairing. So fast a quench leaves more disorder than a real glass has, and the composition may really crystallise or unmix. VASP then calculated the cells in r²SCAN+rVV10 at one k-point, without spin. A cell counts as relaxed if no force is over 0.15 eV/Å. A learned potential proposes how the ions follow a strain or a field, and directions in which it slides are pinned. That can leave one cell's modulus a fifth too high. The moduli are Voigt's averages, an upper bound. Neighbours are counted within 1.32 times the cation's usual distance to its three nearest anions, and their means are over the cations. The mean bond length averages each kind of bond's median. The formation energy is from the elements' crystals and molecules, whose runs had their own cutoff and k-meshes, with no correction. The electrons' responses are plain r²SCAN's. The spectrum is of independent electrons on a finer mesh, with the empty bands raised by HSE06's shift. Tauc's line is fitted where α is 30,000 to 200,000 per cm, and no gap is given where it ends well below the cells' lowest transitions. The index is at 633 nm, from ε∞ in a finite field, with that spectrum's dispersion.", "check_against_measurements": {"summary": "Against measurements on dense films and bulk glasses of oxides and oxynitrides, this method's mean error, and its root-mean-square error in a change, were: density 1% low and 5% (45 cases); Young's modulus 18% low and 21% (29 cases); index 1% high and 3% (34 cases); dielectric constant κ 3% low and 37% (76 cases); Tauc gap 13% low and 23% (31 cases, and 1 with no value). Over amorphous materials of all sorts, they were 1% high and 2% for 50 bond lengths, and 1% high and 13% for 53 coordination numbers. No formation energy or thermal conductivity was compared.", "properties": {"density": {"bar": "met", "least_change_taken_as_resolved": "12%"}, "Young's modulus": {"bar": "missed, with an error in a change of 21% (23% among films), against a bar of 11% and 64% for predicting no change", "least_change_taken_as_resolved": "26%"}, "refractive index": {"bar": "missed, with an error in a change of 4.1% among films, against a bar of 3.5% and 19% for predicting no change", "least_change_taken_as_resolved": "7%"}, "dielectric constant κ": {"bar": "missed, with an error in a change of 37% (45% among films), against a bar of 15% and 90% for predicting no change", "least_change_taken_as_resolved": "45%"}, "Tauc gap": {"bar": "missed, with an error in a change of 23%, against a bar of 9% and 39% for predicting no change", "least_change_taken_as_resolved": "26%"}, "mean bond length": {"bar": "missed, with an error in a change of 2.7% among films, against a bar of 2% and 22% for predicting no change", "least_change_taken_as_resolved": "4%"}, "mean coordination number": {"bar": "missed, with an error in a change of 13% (15% among films), against a bar of 10% and 69% for predicting no change", "least_change_taken_as_resolved": "17%"}}}, "atoms_in_the_cell": {"Al": 28, "B": 4, "Li": 12, "O": 54}, "density_g_per_cm3": 2.729, "youngs_modulus_gpa": 119.826, "mean_coordination": 4.25, "mean_bond_length_angstrom": 1.826, "formation_energy_ev_per_atom": -2.985, "static_dielectric_constant": 7.229, "refractive_index": 1.622, "tauc_gap_ev": 5.717, "bulk_modulus_gpa": 86.33, "shear_modulus_gpa": 47.225, "electronic_dielectric_constant": 2.594, "hse06_gap_between_levels_at_gamma_ev": 5.392, "failures": [], "structure_from_the_learned_potential": {"cubic_cell_side_angstrom": 10.204, "positions_angstrom": {"Al": [[0.079, 0.451, 2.278], [5.833, 2.267, 8.967], [1.539, 7.836, 5.916], [8.427, 8.143, 1.992], [1.443, 7.687, 2.664], [3.266, 3.319, 7.197], [9.673, 6.296, 3.868], [2.022, 4.376, 4.382], [5.292, 0.891, 1.448], [9.283, 6.212, 6.948], [8.71, 3.068, 7.546], [1.283, 5.017, 7.664], [2.058, 7.185, 9.886], [8.412, 3.473, 0.113], [6.849, 3.308, 2.196], [3.09, 9.673, 2.803], [2.321, 0.274, 7.23], [9.06, 8.002, 9.103], [3.136, 4.246, 9.868], [5.773, 5.694, 0.842], [3.57, 1.7, 4.798], [1.073, 2.309, 9.65], [3.653, 6.272, 2.286], [9.595, 6.209, 0.651], [6.209, 0.06, 4.354], [7.359, 4.815, 5.05], [6.208, 7.244, 3.878], [5.968, 2.543, 6.14]], "B": [[9.02, 1.31, 4.972], [0.796, 10.003, 9.73], [3.978, 8.278, 7.106], [4.886, 7.197, 9.0]], "Li": [[1.126, 4.492, 1.696], [3.423, 2.911, 2.106], [9.885, 0.254, 7.391], [1.261, 0.202, 4.627], [5.892, 4.733, 8.087], [8.743, 0.794, 0.12], [9.42, 3.328, 3.235], [7.795, 0.826, 2.631], [6.615, 7.574, 6.465], [3.41, 9.581, 10.065], [4.239, 5.523, 5.409], [5.498, 10.062, 8.226]], "O": [[2.957, 1.719, 6.489], [8.189, 7.404, 0.391], [3.719, 9.515, 7.627], [8.794, 5.816, 5.33], [4.391, 3.371, 8.859], [7.832, 0.735, 4.675], [1.477, 0.73, 8.721], [0.212, 6.906, 9.498], [5.116, 7.676, 7.69], [5.8, 0.844, 9.973], [3.639, 0.362, 1.454], [3.236, 5.44, 3.749], [2.085, 3.218, 0.662], [9.517, 2.462, 9.138], [9.657, 9.637, 9.161], [8.843, 9.78, 1.879], [0.437, 4.761, 3.593], [0.839, 7.378, 4.359], [8.272, 7.434, 7.657], [1.987, 6.474, 1.366], [1.862, 3.377, 8.371], [5.488, 6.674, 2.319], [7.925, 7.265, 3.396], [9.345, 1.776, 6.247], [6.027, 1.431, 7.448], [2.189, 4.488, 6.181], [0.562, 0.892, 0.625], [7.269, 3.348, 8.888], [4.127, 5.025, 0.974], [9.661, 4.62, 7.622], [7.594, 3.86, 3.647], [3.233, 7.953, 2.838], [0.764, 6.671, 6.955], [6.171, 10.126, 2.609], [2.613, 2.798, 3.872], [9.953, 7.096, 2.168], [7.067, 4.577, 0.991], [5.768, 6.241, 9.375], [3.884, 7.701, 9.762], [3.252, 7.588, 6.223], [8.133, 2.276, 1.443], [4.731, 3.774, 6.304], [1.141, 9.522, 6.336], [6.09, 5.997, 5.12], [5.348, 1.567, 4.812], [7.391, 3.611, 6.335], [9.684, 4.53, 0.737], [1.268, 9.499, 2.768], [6.0, 8.65, 4.93], [1.633, 8.942, 10.095], [2.439, 5.668, 8.94], [3.171, 0.089, 4.389], [9.955, 1.373, 3.864], [5.321, 2.546, 2.024]]}}, "structure_relaxed_by_dft": {"cubic_cell_side_angstrom": 10.204, "positions_angstrom": {"Al": [[0.077, 0.451, 2.272], [5.833, 2.259, 8.973], [1.542, 7.834, 5.911], [8.414, 8.141, 1.995], [1.434, 7.687, 2.661], [3.267, 3.319, 7.202], [9.666, 6.299, 3.872], [2.018, 4.371, 4.387], [5.295, 0.878, 1.448], [9.287, 6.216, 6.948], [8.713, 3.072, 7.549], [1.286, 5.019, 7.663], [2.057, 7.186, 9.884], [8.414, 3.474, 0.11], [6.85, 3.306, 2.197], [3.085, 9.667, 2.802], [2.323, 0.28, 7.229], [9.051, 8.011, 9.106], [3.133, 4.245, 9.864], [5.774, 5.697, 0.841], [3.566, 1.697, 4.798], [1.071, 2.315, 9.648], [3.647, 6.269, 2.281], [9.6, 6.212, 0.65], [6.2, 0.06, 4.366], [7.361, 4.816, 5.052], [6.199, 7.249, 3.88], [5.974, 2.544, 6.142]], "B": [[9.012, 1.312, 4.981], [0.8, 10.008, 9.732], [3.989, 8.284, 7.097], [4.892, 7.197, 8.997]], "Li": [[1.136, 4.502, 1.705], [3.417, 2.891, 2.099], [9.888, 0.269, 7.401], [1.247, 0.194, 4.623], [5.906, 4.729, 8.057], [8.743, 0.795, 0.122], [9.42, 3.325, 3.231], [7.801, 0.826, 2.647], [6.627, 7.568, 6.462], [3.42, 9.588, 10.051], [4.24, 5.517, 5.408], [5.526, 10.047, 8.228]], "O": [[2.96, 1.722, 6.49], [8.184, 7.403, 0.39], [3.722, 9.523, 7.623], [8.792, 5.819, 5.334], [4.381, 3.349, 8.864], [7.822, 0.729, 4.697], [1.48, 0.739, 8.718], [0.21, 6.917, 9.495], [5.13, 7.688, 7.688], [5.797, 0.826, 9.971], [3.639, 0.362, 1.458], [3.231, 5.429, 3.741], [2.082, 3.218, 0.661], [9.516, 2.465, 9.135], [9.654, 9.645, 9.162], [8.845, 9.775, 1.874], [0.433, 4.765, 3.607], [0.832, 7.389, 4.358], [8.279, 7.444, 7.65], [1.976, 6.472, 1.363], [1.862, 3.386, 8.375], [5.484, 6.681, 2.315], [7.918, 7.262, 3.404], [9.341, 1.787, 6.255], [6.046, 1.43, 7.449], [2.194, 4.486, 6.181], [0.565, 0.898, 0.625], [7.267, 3.346, 8.89], [4.125, 5.034, 0.966], [9.666, 4.624, 7.622], [7.59, 3.854, 3.651], [3.227, 7.948, 2.828], [0.771, 6.667, 6.949], [6.169, 10.117, 2.619], [2.608, 2.793, 3.875], [9.945, 7.098, 2.168], [7.066, 4.574, 0.991], [5.77, 6.23, 9.367], [3.884, 7.699, 9.757], [3.258, 7.589, 6.217], [8.138, 2.278, 1.445], [4.74, 3.779, 6.323], [1.143, 9.52, 6.34], [6.089, 5.994, 5.115], [5.342, 1.57, 4.817], [7.396, 3.615, 6.34], [9.687, 4.53, 0.73], [1.266, 9.499, 2.762], [5.982, 8.65, 4.939], [1.639, 8.943, 10.087], [2.441, 5.674, 8.938], [3.17, 0.084, 4.39], [9.942, 1.364, 3.861], [5.326, 2.537, 2.013]]}}, "run_times": ["melt and quench on the learned potential PET-MAD-S 1.6 (with VASP's single points, to correct its pressure), 6 runs (98 to 103 atoms): 6,180 to 6,694 s each on 4 vCPUs (AMD EPYC).", "r²SCAN+rVV10 relaxation in VASP, 6 runs (98 to 103 atoms): 197 to 529 s each on 16 vCPUs (AMD EPYC, Intel Xeon).", "r²SCAN response to a field in VASP, 4 runs (98 to 103 atoms): 410 to 1,061 s each on 16 vCPUs (AMD EPYC, Intel Xeon).", "r²SCAN+rVV10 force constants in VASP, 4 runs (98 to 103 atoms): 444 to 762 s each on 16 vCPUs (AMD EPYC, Intel Xeon).", "r²SCAN+rVV10 elastic constants in VASP, 5 runs (98 to 103 atoms): 567 to 682 s each on 16 vCPUs (AMD EPYC).", "HSE06 levels in VASP, 4 runs (98 to 103 atoms): 50 to 125 s each on 16 vCPUs (AMD EPYC, Intel Xeon).", "r²SCAN optical spectrum in VASP, 4 runs (98 to 103 atoms): 362 to 496 s each on 16 vCPUs (AMD EPYC, Intel Xeon).", "r²SCAN+rVV10 elastic constants in VASP, with no result: 1,000 s on 16 vCPUs (AMD EPYC)."]}